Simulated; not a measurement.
{"formula": "Fe2HfSb", "space_group": "Fm-3m", "property": "magnetic ground state among collinear orders", "method": {"name": "r²SCAN", "program": "dft", "known_error": "On metals of V to Ni other than oxides and halides in our tests, it told rightly whether a magnet has a net moment or is an antiferromagnet in 82 of 96, made strong magnets' net moments 14% too large on average, and gave moments to 13 of 22 that have no magnetic order. Its competing phases and elements may have used any of our builds. Put on one zero, their energies agreed within 0.13 meV per atom in nine of ten, but about one magnetic run in fifty ended in another state."}, "notes": ["The moments are spins alone, and a site's is that within a sphere whose radius is about 0.4 of its atom's shortest bond.", "The values with spin–orbit coupling rest on a further run, with no atom moved and the spins started along c. All the others leave it out.", "r²SCAN puts the magnetic metals Cr, Fe and Co too low in energy beside many of their compounds, so one that has been made can seem unstable, most of all where that element is among its competing phases.", "Plain r²SCAN's moments in the antiferromagnetic metals that we tested were about right where the measured ones are large, but 1 to 2 μB too high where those are about 2 μB or less. Plain r²SCAN also gives moments, small or large, to many metals that have no magnetic order."], "caution": "Some of these results are doubtful; see the notes after them.", "values": {"magnetic_order": "antiferromagnetic", "kind_of_order_is_decided_in_this_method": true, "net_moment_μB_per_formula_unit": 0.0, "site_moments_μB": {"Fe": [1.7, -1.7]}, "with_spin_orbit": {"sizes_of_spin_moments_μB": {"Fe": 1.69}}, "without_it_on_the_same_k_points": {"sizes_of_spin_moments_μB": {"Fe": 1.69}}, "list_of_orders": [{"order": "the ground state's order (spins opposed in 1/3 of the Fe–Fe pairs at 3.14 Å and all of the other Fe–Fe pairs at 5.43 Å)", "energy_meV_per_magnetic_atom": -86}, {"order": "spins opposed in half of the Fe–Fe pairs at 3.14 Å and all of the other Fe–Fe pairs at 5.43 Å", "energy_meV_per_magnetic_atom": -49}, {"order": "parallel spins (2.1 μB on Fe)", "energy_meV_per_magnetic_atom": 0}, {"order": "spins opposed in all of the Fe–Fe pairs at 3.14 Å and all of the other Fe–Fe pairs at 5.43 Å", "energy_meV_per_magnetic_atom": 118}]}, "structure": {"cell": {"a": 6.233}, "sites": [["Fe", "8c", 0.25, 0.25, 0.25], ["Hf", "4a", 0, 0, 0], ["Sb", "4b", 0.5, 0.5, 0.5]], "relaxed_in": "r²SCAN", "starting_structure": "a calculated one from the Alexandria database"}, "ground_state": {"method": "r²SCAN", "program": "dft", "energy_above_hull_meV_per_atom": 219}, "notes_on_the_results": {"notes": ["By their coarse meshes of k-points, the list's energies can be several meV off.", "Another structure of this formula, one built by analogy with a form of Ni₂HfSb, in space group P6_3/mmc, lies 26 meV per atom below the crystal.", "Spins are opposed in 1/3 of the Fe–Fe pairs at 3.12 Å and in 2/3 at 4.41 Å. The spins form alternating (100) layers, 3.1 Å apart.", "This is the lowest state found from 13 collinear starts. The list's distances and energies, per Fe, are from rougher runs with fewer k-points, on the structure relaxed from parallel spins. With the two compared states relaxed and with the full k-points, this state lies 103 meV per Fe below parallel spins. The list leaves out further states, from +22 up.", "In its magnetic order, a distortion strains the crystal by up to 2.2%, which is averaged out in the structure that is given."]}}